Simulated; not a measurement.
{"formula": "SrLa2Ag2", "space_group": "Cmcm", "property": "optical response and colour of a metal", "method": {"name": "r²SCAN", "program": "dft", "known_error": "In our tests on 21 metals, its reflectance near 633 nm missed the measured one by 4 percentage points in the median, but by 19 to 28 in copper, TiN and AuAl₂, and in an earlier test by 38 in VN."}, "notes": ["The spectrum is that of independent particles, without local fields or spin–orbit coupling. The free electrons' damping isn't calculated, but taken as 0.1 eV. The transitions between bands are smeared by 0.1 eV, and their lifetimes, which would smooth peaks and dips, are left out.", "A reflectance is a flat surface's at normal incidence, and the colour is that of its mirror reflection in daylight. They and ε are means over polarisations. The film is free-standing and has that mean ε, and the sunlight is AM1.5G. The sphere is far smaller than the wavelength, and a value for a range is a mean over photon energy.", "r²SCAN puts the filled d bands of Ag too high, so any transitions from them begin too low, in a true metal by some tenths of an eV. r²SCAN misplaces the f levels of La, so the transitions from or to them are unreliable.", "The lowest plasmon is taken as the first energy at which ε₁ rises through zero with an ε₂ under 2, or under 5 if that zero is sharp. The strongest peak of energy loss can lie far higher. Over 8 eV ε₁ often grazes zero, so the plasmon can be many eV wide, and another zero could have counted. Its energy hasn't been tested against measurement."], "values": {"unscreened_plasma_energy_of_free_electrons_eV": 2.79, "least_unscreened_plasma_energy_over_polarisations_eV": 1.96, "polarisation_of_plasmon_and_onset": "along a", "lowest_plasmon_eV": 10.43, "interband_onset_eV": null, "reflectance_percent": {"450 nm": 46, "550 nm": 53, "633 nm": 62, "650 nm": 62}, "permittivity_at_633_nm": {"ε1": -7.8, "ε2": 11}, "interband_ε2": {"0.5 eV": 83, "0.75 eV": 54, "1 eV": 36, "1.25 eV": 27, "1.5 eV": 19, "2 eV": 11, "3 eV": 7.8, "5 eV": 4.8}, "plasmonic_quality_−ε1/ε2_at_633_nm": 0.68, "colour_CIELAB": {"L*": 79, "a*": 3, "b*": 9, "C*": 10}, "sunlight_absorbed_by_an_opaque_piece_percent": 38, "daylight_through_a_10_nm_film_percent": 40, "width_of_hyperbolic_range_eV": 0.0, "absorption_of_a_small_sphere_in_water_um2_per_um3": {"400 to 700 nm": 29, "700 to 1350 nm": 5.8}, "mean_interband_ε2_from_800_to_2500_nm": 40}, "structure": {"cell": {"a": 3.774, "b": 29.201, "c": 5.561}, "sites": [["Sr", "4c", 0, 0.1397, 0.25], ["La", "4c", 0, 0.7689, 0.25], ["La", "4c", 0, 0.9509, 0.25], ["Ag", "4c", 0, 0.3583, 0.25], ["Ag", "4c", 0, 0.5385, 0.25]], "relaxed_in": "r²SCAN", "starting_structure": "a calculated one from the Alexandria database"}, "ground_state": {"method": "r²SCAN", "program": "dft", "energy_above_hull_meV_per_atom": 45, "magnetic_order": "none"}, "notes_on_the_results": {"notes": ["The free electrons' plasma energy is 2.79 eV (3.3 along a, 2.0 along b and 3.0 along c). The plasmon is given for light polarised along a, where the crystal conducts best. With the transitions between bands, the lowest plasmon lies at 10.43 eV, where that polarisation's ε₁ rises through zero and ε₂, with the free electrons' part, is 0.53.", "For light polarised along a, the ε₂ of the transitions between bands is already over 1 at 0.3 eV, the lowest energy that is looked at, so no onset is given. A clear window, in which it stays under 1 just above the plasmon, is looked for only where the plasmon lies under 5 eV.", "At 633 nm, by axis, ε is −11 + 11i along a, −6.7 + 12i along b and −6.1 + 12i along c. Depending on the polarisation, it reflects 68% along a, 60% along b and 58% along c, a contrast of 10 points.", "The absorption of a small sphere of it in water has no strong, clear peak between 0.5 and 5 eV, but rises to 81 μm² per μm³ by 5 eV. The sphere's plasmon needs ε₁ near −3.5 and a small ε₂.", "From 0.3 eV, the lowest energy that is looked at, to 0.38 eV, ε₁ is negative for one polarisation and positive for another. But to count as hyperbolic it has to be larger in size than ε₂ in both, and no such range is 0.05 eV wide. Within that stretch it comes nearest at 0.30 eV, where ε is −75 + 188i along a, 4.1 + 154i along b and −71 + 140i along c."]}, "run_times": {"this_property": ["r²SCAN single point with independent-particle optics (10 atoms, 336 k-points, 168-point k-mesh for the optics, 214 bands, k·p interpolation between the k-points): 4.0 min on 4 vCPUs (AMD EPYC)."]}}